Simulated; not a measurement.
{"formula": "RbGeVSe3", "space_group": "P2_1/m", "property": "effective masses", "method": {"name": "r²SCAN+rVV10 without spin–orbit coupling or phonons, as the bare bands' conductivity masses, averaged over each edge's carriers at 300 K", "program": "The DFT code and BoltzTraP2 26.3.1"}, "notes": ["A carrier's mass is the harmonic mean over directions.", "The distance to the next band is the least at one k-point, among the states within 0.1 eV of the edge.", "A density-of-states mass is that of one band with both spins which would hold as many carriers.", "The moments are held in their order, which a real crystal may have lost at 300 K. Another order, even of nearly the same energy, can halve or double a heavy mass.", "Coordinates of k are in the reciprocal axes of the conventional cell.", "The remaining notes are on the crystal's structure and ground state.", "r²SCAN+rVV10 can choose the wrong magnetic order, or give one to a crystal that really has none."], "caution": "Some of these results are doubtful; see the notes after them.", "values": {"electron_mass_mₑ": 5.1, "electron_masses_by_direction_mₑ": {"along b": 3.0, "at 16° from c": 5.8, "at 16° from the normal to the bc plane": 13}, "electron_density_of_states_mass_mₑ": 6.2, "effective_density_of_conduction_states_at_300_K_per_cm3": 3.9e+20, "conduction_bottom_at": "zone-boundary point k = (0.5, 0, −0.5)", "distance_to_the_next_conduction_band_of_its_spin_eV": 0.0, "distance_to_the_conduction_bottom_of_the_other_spin_eV": 0.84, "hole_mass_mₑ": 0.58, "hole_masses_by_direction_mₑ": {"along b": 0.27, "along c": 0.7, "normal to the bc plane": 44}, "hole_density_of_states_mass_mₑ": 1.2, "effective_density_of_valence_states_at_300_K_per_cm3": 3.4e+19, "valence_top_at": "near k = (0.5, 0.1, 0)", "distance_to_the_next_valence_band_of_its_spin_eV": 0.5, "distance_to_the_valence_top_of_the_other_spin_eV": 0.15}, "structure": {"cell": {"a": 8.551, "b": 3.8, "c": 10.493, "beta": 113.11}, "sites": [["Rb", "2e", 0.058, 0.25, 0.2695], ["Ge", "2e", 0.428, 0.25, 0.558], ["V", "2e", 0.5248, 0.25, 0.1324], ["Se", "2e", 0.2947, 0.25, 0.9031], ["Se", "2e", 0.6371, 0.25, 0.7933], ["Se", "2e", 0.749, 0.25, 0.4016]], "relaxed_in": "r²SCAN+rVV10", "starting_structure": "a calculated one from the Open Quantum Materials Database"}, "ground_state": {"method": "r²SCAN+rVV10", "program": "dft", "energy_above_hull_meV_per_atom": 31, "magnetic_order": "ferromagnetic", "kind_of_order_is_decided_in_this_method": false}, "notes_on_the_results": {"notes": ["HSE06 puts the valence top at zone-boundary point k = (0.5, 0, 0), so the holes' masses may differ from these.", "The real crystal may be a metal, without these band edges.", "The remaining notes are on the crystal's structure and ground state.", "The magnetic order is undecided, since the lowest states are too close to rank with confidence.", "Calculated moments can open a gap as narrow as this crystal's in one that is really a metal, as r²SCAN's do in TaSe₂, though a real gap may also be wider."], "on_the_method": {"known_error": "We have no test on magnets or on bands as narrow as its electrons', whose masses depend strongly on the functional, and whose real carriers often hop as small polarons."}}, "run_times": {"this_property": ["r²SCAN+rVV10 single point with band energies, 6 runs (12 atoms, 120 k-points, spin-polarised): from 26 s (bands at 55 k-points) to 81 s (bands at 320 k-points) on 16 vCPUs (Intel Xeon), summing to 5.5 min.", "BoltzTraP2, band interpolation and Boltzmann transport (12 atoms, 4 bands, 587 irreducible k-points): 23 s on 4 vCPUs (AMD EPYC).", "Together these used 90 vCPU-minutes."]}}